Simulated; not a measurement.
{"series": "decomposition of an adsorbed fragment, as the crystal changes (reaction: CH₂* → CH* + H*; face: (001)-2×1; cover of the other sites: none; strain: that of growth on Si; bridging neighbouring atoms of two dimers in one row (Si and Si))", "what_changes": "the crystal", "about": "These values are gathered from the members' own records, and the series may have further members that aren't given here. A pair of members is compared in the methods that have both. The methods disagree on it if two put it in opposite orders, each by more than any stated margin, and it's otherwise too close to tell if one is within that margin. Signs are counted likewise. A percentage is null where the mean size is within the margin. Agreement between methods doesn't show that they're right.", "quantities": [{"quantity": "the barrier from the lowest earlier minimum on the surface to the saddle, in eV", "methods_and_checks": ["Plane-wave PAW DFT on slabs in the DFT code, with no zero-point terms. A learned potential proposed the structures, r²SCAN+rVV10 converged them, and any other method is a single point on those. This sort of step missed our check against measurements. Against a barrier that we estimated from the measured lifetime of SiH₃ on Si(001) and an assumed prefactor, with zero-point terms added and the lowest of our mechanisms, r²SCAN+rVV10 was 0.34 eV too low (36% of its size). On the same structures the error was 0.34 eV (37%) in HSE06-D3(BJ), 0.53 eV (56%) in rev-vdW-DF2, 0.40 eV (43%) in RPBE. RPBE has no dispersion term, so can put a state that dispersion binds, as it does a large adsorbed molecule, far too high. The methods' agreement is therefore also counted without it."], "members": [{"member": "Si", "note": "Its own record lists a doubt.", "r²SCAN+rVV10": 2.07, "HSE06-D3(BJ)": 2.25, "rev-vdW-DF2": 1.76, "RPBE": 1.85}, {"member": "Si₀.₅Ge₀.₅", "note": "Its own record lists a doubt.", "r²SCAN+rVV10": 2.27, "HSE06-D3(BJ)": 2.49, "rev-vdW-DF2": 1.91, "RPBE": 2.09}], "agreement": {"margin": 0.03, "all methods but RPBE": {"on_each_member's_sign": {"agree": 2, "disagree": 0}, "on_each_pair's_order": {"agree": 1, "disagree": 0}}, "all methods": {"on_each_member's_sign": {"agree": 2, "disagree": 0}, "on_each_pair's_order": {"agree": 1, "disagree": 0}}, "HSE06-D3(BJ) against r²SCAN+rVV10": {"on_each_member's_sign": {"agree": 2, "disagree": 0}, "on_each_pair's_order": {"agree": 1, "disagree": 0}, "mean_difference": 0.2, "mean_absolute_difference_as_percent_of_the_mean_size": 9.2, "mean_absolute_difference_in_changes_between_members_as_percent_of_their_mean_size": 20.0}, "rev-vdW-DF2 against r²SCAN+rVV10": {"on_each_member's_sign": {"agree": 2, "disagree": 0}, "on_each_pair's_order": {"agree": 1, "disagree": 0}, "mean_difference": -0.335, "mean_absolute_difference_as_percent_of_the_mean_size": 15.4, "mean_absolute_difference_in_changes_between_members_as_percent_of_their_mean_size": 25.0}, "RPBE against r²SCAN+rVV10": {"on_each_member's_sign": {"agree": 2, "disagree": 0}, "on_each_pair's_order": {"agree": 1, "disagree": 0}, "mean_difference": -0.2, "mean_absolute_difference_as_percent_of_the_mean_size": 9.2, "mean_absolute_difference_in_changes_between_members_as_percent_of_their_mean_size": 20.0}}}, {"quantity": "the largest rise on the whole way from the reactants to the products, any desorption included, in eV", "methods_and_checks": ["Plane-wave PAW DFT on slabs in the DFT code, with no zero-point terms. A learned potential proposed the structures, r²SCAN+rVV10 converged them, and any other method is a single point on those. This sort of step missed our check against measurements. Against a barrier that we estimated from the measured lifetime of SiH₃ on Si(001) and an assumed prefactor, with zero-point terms added and the lowest of our mechanisms, r²SCAN+rVV10 was 0.34 eV too low (36% of its size). On the same structures the error was 0.34 eV (37%) in HSE06-D3(BJ), 0.53 eV (56%) in rev-vdW-DF2, 0.40 eV (43%) in RPBE. RPBE has no dispersion term, so can put a state that dispersion binds, as it does a large adsorbed molecule, far too high. The methods' agreement is therefore also counted without it."], "members": [{"member": "Si", "note": "Its own record lists a doubt.", "r²SCAN+rVV10": 2.07, "HSE06-D3(BJ)": 2.25, "rev-vdW-DF2": 1.76, "RPBE": 1.85}, {"member": "Si₀.₅Ge₀.₅", "note": "Its own record lists a doubt.", "r²SCAN+rVV10": 2.27, "HSE06-D3(BJ)": 2.49, "rev-vdW-DF2": 1.91, "RPBE": 2.09}], "agreement": {"margin": 0.03, "all methods but RPBE": {"on_each_member's_sign": {"agree": 2, "disagree": 0}, "on_each_pair's_order": {"agree": 1, "disagree": 0}}, "all methods": {"on_each_member's_sign": {"agree": 2, "disagree": 0}, "on_each_pair's_order": {"agree": 1, "disagree": 0}}, "HSE06-D3(BJ) against r²SCAN+rVV10": {"on_each_member's_sign": {"agree": 2, "disagree": 0}, "on_each_pair's_order": {"agree": 1, "disagree": 0}, "mean_difference": 0.2, "mean_absolute_difference_as_percent_of_the_mean_size": 9.2, "mean_absolute_difference_in_changes_between_members_as_percent_of_their_mean_size": 20.0}, "rev-vdW-DF2 against r²SCAN+rVV10": {"on_each_member's_sign": {"agree": 2, "disagree": 0}, "on_each_pair's_order": {"agree": 1, "disagree": 0}, "mean_difference": -0.335, "mean_absolute_difference_as_percent_of_the_mean_size": 15.4, "mean_absolute_difference_in_changes_between_members_as_percent_of_their_mean_size": 25.0}, "RPBE against r²SCAN+rVV10": {"on_each_member's_sign": {"agree": 2, "disagree": 0}, "on_each_pair's_order": {"agree": 1, "disagree": 0}, "mean_difference": -0.2, "mean_absolute_difference_as_percent_of_the_mean_size": 9.2, "mean_absolute_difference_in_changes_between_members_as_percent_of_their_mean_size": 20.0}}}, {"quantity": "the reaction energy, in eV", "methods_and_checks": ["Plane-wave PAW DFT on slabs in the DFT code, with no zero-point terms. A learned potential proposed the structures, r²SCAN+rVV10 converged them, and any other method is a single point on those. This sort of step missed our check against measurements. Against a barrier that we estimated from the measured lifetime of SiH₃ on Si(001) and an assumed prefactor, with zero-point terms added and the lowest of our mechanisms, r²SCAN+rVV10 was 0.34 eV too low (36% of its size). On the same structures the error was 0.34 eV (37%) in HSE06-D3(BJ), 0.53 eV (56%) in rev-vdW-DF2, 0.40 eV (43%) in RPBE. RPBE has no dispersion term, so can put a state that dispersion binds, as it does a large adsorbed molecule, far too high. The methods' agreement is therefore also counted without it."], "members": [{"member": "Si", "note": "Its own record lists a doubt.", "r²SCAN+rVV10": -0.36, "HSE06-D3(BJ)": -0.3, "rev-vdW-DF2": -0.47, "RPBE": -0.35}, {"member": "Si₀.₅Ge₀.₅", "note": "Its own record lists a doubt.", "r²SCAN+rVV10": -0.07, "HSE06-D3(BJ)": -0.01, "rev-vdW-DF2": -0.09, "RPBE": 0.02}], "agreement": {"margin": 0.03, "all methods but RPBE": {"on_each_member's_sign": {"agree": 1, "disagree": 0, "too_close_to_tell": 1}, "on_each_pair's_order": {"agree": 1, "disagree": 0}}, "all methods": {"on_each_member's_sign": {"agree": 1, "disagree": 0, "too_close_to_tell": 1}, "on_each_pair's_order": {"agree": 1, "disagree": 0}}, "HSE06-D3(BJ) against r²SCAN+rVV10": {"on_each_member's_sign": {"agree": 1, "disagree": 0, "too_close_to_tell": 1}, "on_each_pair's_order": {"agree": 1, "disagree": 0}, "mean_difference": 0.06, "mean_absolute_difference_as_percent_of_the_mean_size": 27.9, "mean_absolute_difference_in_changes_between_members_as_percent_of_their_mean_size": 0.0}, "rev-vdW-DF2 against r²SCAN+rVV10": {"on_each_member's_sign": {"agree": 2, "disagree": 0}, "on_each_pair's_order": {"agree": 1, "disagree": 0}, "mean_difference": -0.065, "mean_absolute_difference_as_percent_of_the_mean_size": 30.2, "mean_absolute_difference_in_changes_between_members_as_percent_of_their_mean_size": 31.0}, "RPBE against r²SCAN+rVV10": {"on_each_member's_sign": {"agree": 1, "disagree": 0, "too_close_to_tell": 1}, "on_each_pair's_order": {"agree": 1, "disagree": 0}, "mean_difference": 0.05, "mean_absolute_difference_as_percent_of_the_mean_size": 23.3, "mean_absolute_difference_in_changes_between_members_as_percent_of_their_mean_size": 27.6}}}]}